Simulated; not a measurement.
{"formula": "CeRu4P12", "space_group": "Im-3", "property": "relaxed structure and ground state", "method": {"name": "r²SCAN", "program": "dft", "in_general": "The crystal is relaxed with density functional theory in a plane-wave PAW code, using r²SCAN, a meta-GGA functional, with spin. DFT starts from a learned potential's guess (PET-MAD or PET-OMat) where that lies near the starting structure, and from the starting structure too where the guess goes far. A few collinear magnetic orders are tried wherever a moment survives, and the relaxation keeps the starting symmetry unless such an order lowers it. All this is at 0 K, for perfectly ordered crystals, without zero-point energy, spin–orbit coupling, a Hubbard U or long-range dispersion forces."}, "notes": ["r²SCAN leaves the 4f electron of trivalent Ce at the Fermi level, which can make an insulator a metal. A partly filled 4f shell has several states in r²SCAN, and a calculation can end in one that is up to 0.1 eV per atom above the lowest."], "caution": "Some of these results are doubtful; see the notes after them.", "values": {"volume_Å3_per_atom": 15.43, "density_g_per_cm3": 5.8, "formation_energy_eV_per_atom": -0.773, "cohesive_energy_eV_per_atom": 4.88, "band_gap_eV": 0.41, "least_direct_gap_eV": 0.51, "magnetic_order": "antiferromagnetic", "net_spin_moment_μB_per_formula_unit": 0.0, "largest_atomic_spin_moment_μB": 0.69}, "structure": {"cell": {"a": 8.065}, "sites": [["Ce", "2a", 0, 0, 0], ["Ru", "8c", 0.25, 0.25, 0.25], ["P", "24g", 0, 0.1436, 0.3567]], "relaxed_in": "r²SCAN", "starting_structure": "a calculated one from the Materials Project", "before_relaxation": {"space_group": "Im-3", "cell": {"a": 8.055}, "sites": [["Ce", "2a", 0, 0, 0], ["Ru", "8c", 0.25, 0.25, 0.25], ["P", "24g", 0, 0.1433, 0.3565]]}}, "notes_on_the_results": {"notes": ["Relaxed CeRu₄P₁₂: space group Im-3, 17 atoms in the primitive cell, 15.43 Å³ per atom, 5.80 g/cm³", "Neighbours: Ce has 12 P at 3.10 Å and 8 Ru at 3.49 Å. Ru has 6 P at 2.35 Å and 2 Ce at 3.49 Å [RuP₆ octahedron, angles 82 to 98°]. P has 2 P at 2.31 and 2.32 Å, 2 Ru at 2.35 Å and 1 Ce at 3.10 Å.", "Formation energy: −0.773 eV per atom, from fcc Ce (space group Fm-3m), hcp Ru (space group P6_3/mmc) and black P (space group Cmce; measured enthalpies usually start from red P or else from white P, which lies higher).", "Magnetism: undecided, since the states that were compared may fill their orbitals differently. The results here are for the one that ends lowest, which is antiferromagnetic, with no net moment. Spins are opposed in all of the Ce–Ce pairs at 6.98 Å and in none at 8.06 Å. The spins form alternating (100) layers, 4.0 Å apart. The moments within atomic spheres, whose radii are about 0.4 of each atom's shortest bond and so grow with it, are Ce ±0.69 μB. With these spins parallel, the net moment is 0.23 μB per formula unit, which counts the spin outside the spheres too.", "This is the lowest state found from four collinear starts. On the structure relaxed from parallel spins, rougher runs with fewer k-points give the states these energies in meV per Ce, by the share of Ce–Ce pairs that are opposed: this order (all at 6.98 Å), −32; half at 6.98 Å, −12.4; parallel, 0; no moments, +26. With the full k-points, and relaxed only where that promised a gain, this state lies 35 meV per Ce below parallel spins. Relaxing this order promised next to no gain, so its structure is the one to which the parallel start relaxed. In the list, the state at 0 is a metal.", "In our runs on such 4f spins, the parallel order and the best opposed one mostly lie within a few meV, so a difference this large probably comes from another filling of the 4f orbitals. It isn't counted as a coupling of the spins, and the order is in doubt.", "Band gap (r²SCAN): 0.41 eV, indirect. The least direct gap is 0.51 eV. That is in the zone of the magnetic cell, which is twice as large as the crystal's primitive cell and folds its bands."], "on_the_method": {"caveats": ["In our runs on such 4f spins, the parallel order and the best opposed one mostly lie within a few meV, so a difference this large probably comes from another filling of the 4f orbitals. It isn't counted as a coupling of the spins, and the order is in doubt."]}}, "run_times": {"this_calculation": ["r²SCAN single point, 5 runs (17 atoms): from 11 s (5×5×5 k-mesh, light settings) to 2.1 min (108 k-points, spin-polarised, light settings) on 4 vCPUs (AMD EPYC), summing to 5.8 min.", "r²SCAN single point, 5 runs (spin-polarised): from 12 s (17 atoms, 6×6×6 k-mesh, light settings) to 3.1 min (34 atoms, 108 k-points, light settings) on 16 vCPUs (AMD EPYC), summing to 6.6 min.", "r²SCAN relaxation (17 atoms, 6×6×6 k-mesh, spin-polarised, 5 steps): 58 s on 16 vCPUs (AMD EPYC).", "r²SCAN single point with band energies, 2 runs (34 atoms, 5×5×5 k-mesh, spin-polarised): 2.9 min (bands at 13 k-points) and 3.4 min (bands at 32 k-points) on 16 vCPUs (AMD EPYC).", "Together these used 4.1 vCPU-hours."]}}